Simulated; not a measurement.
{"material": "amorphous In₅₄Zn₃₄Si₆Sn₆ oxide", "nominal_atomic_percent": {"In": 22.59, "O": 58.16, "Si": 2.51, "Sn": 2.51, "Zn": 14.23}, "how_its_cells_were_made": "The learned potential PET-MAD-S 1.6 cooled 6 melts of about 99 atoms (starting temperature 2900 to 3300 K) at 63 to 200 K/ps, with its pressure corrected to DFT's, to 45% of their starting temperature, and then to 300 K in a few ps. VASP, in r²SCAN+rVV10 without spin, then relaxed each glass's atoms and volume at 0 K. Springs kept the hot anions from pairing. So fast a quench leaves more disorder than a real glass has, and the composition may really crystallise or unmix.", "cell": "Number 5 of 6. One cell's values scatter about the glass's.", "atoms_in_the_cell": {"In": 22, "O": 57, "Si": 2, "Sn": 3, "Zn": 14}, "structure": {"method": "A learned potential's quench, last relaxed in r²SCAN+rVV10 by our DFT code.", "cubic_cell_side_angstrom": 10.846, "positions_angstrom": {"In": [[6.92, 10.44, 7.95], [6.59, 10.07, 2.87], [9.55, 2.41, 0.33], [9.42, 5.83, 10.64], [1.39, 8.87, 6.8], [4.4, 10.53, 5.32], [1.99, 4.15, 3.98], [9.02, 6.21, 7.17], [1.41, 1.12, 6.19], [6.9, 7.91, 10.7], [1.15, 3.15, 9.02], [6.34, 7.67, 5.37], [1.35, 6.75, 9.7], [3.79, 0.52, 8.69], [4.27, 3.26, 6.64], [4.02, 8.35, 0.43], [8.95, 2.58, 8.19], [1.45, 9.82, 3.3], [9.51, 9.64, 0.84], [3.52, 7.49, 4.24], [9.11, 9.37, 5.26], [6.79, 0.97, 0.08]], "O": [[6.08, 3.53, 5.31], [8.02, 0.08, 1.48], [0.02, 5.18, 4.23], [9.66, 7.2, 5.45], [10.1, 6.84, 8.83], [2.78, 8.54, 2.26], [2.37, 7.73, 8.21], [3.15, 10.23, 10.43], [5.74, 9.35, 1.0], [2.49, 0.68, 2.65], [0.93, 1.71, 10.57], [3.23, 2.53, 8.61], [1.46, 6.99, 5.61], [2.98, 6.64, 0.22], [0.11, 9.23, 10.25], [9.03, 4.21, 6.89], [2.55, 9.5, 5.12], [4.73, 4.16, 0.35], [5.79, 0.87, 9.17], [7.36, 5.71, 9.95], [5.1, 8.96, 4.09], [7.61, 1.46, 6.97], [5.19, 7.66, 9.49], [5.27, 6.01, 4.36], [8.58, 5.08, 1.58], [7.47, 2.94, 0.37], [10.7, 10.69, 2.19], [10.48, 2.66, 2.14], [2.07, 4.99, 8.82], [0.43, 6.11, 0.59], [6.14, 6.56, 1.45], [2.66, 5.96, 3.1], [4.79, 10.07, 7.35], [7.1, 6.75, 7.07], [0.13, 2.35, 7.35], [8.92, 2.8, 4.37], [3.49, 1.45, 6.0], [10.02, 3.86, 9.71], [7.77, 8.45, 3.74], [2.72, 4.38, 5.87], [0.16, 10.75, 4.88], [1.84, 10.74, 7.91], [0.28, 7.83, 3.38], [6.0, 3.94, 2.75], [8.45, 0.3, 4.21], [7.74, 5.42, 4.12], [0.76, 2.48, 4.61], [10.24, 9.33, 7.06], [4.24, 7.37, 6.25], [8.8, 1.14, 9.68], [7.25, 9.45, 6.2], [4.72, 4.84, 7.9], [7.89, 9.29, 9.43], [5.82, 0.8, 4.22], [8.73, 7.73, 0.9], [5.27, 1.12, 1.51], [2.77, 3.43, 2.17]], "Si": [[0.16, 6.79, 4.63], [6.26, 4.76, 4.15]], "Sn": [[10.13, 1.25, 3.57], [7.29, 1.82, 5.06], [6.66, 4.7, 0.84]], "Zn": [[2.96, 5.96, 7.02], [9.66, 8.85, 8.8], [6.06, 6.04, 8.48], [3.84, 4.25, 9.52], [1.54, 2.0, 1.58], [9.25, 4.41, 3.23], [4.28, 8.28, 7.94], [1.44, 7.05, 1.89], [1.21, 10.71, 9.87], [3.69, 0.13, 1.3], [3.51, 5.24, 1.46], [10.38, 3.57, 5.73], [7.82, 6.89, 2.58], [4.59, 2.74, 2.09]]}}, "density": {"method": "The volume that VASP's r²SCAN+rVV10 gave after the learned potential's quench.", "known_error": "It was 4% from the measured density (root mean square) in 45 oxide glasses and dense films.", "g_per_cm3": 6.2}, "thermal_conductivity": {"method": "Calculated by the harmonic theory of Allen and Feldman, in r²SCAN+rVV10 without spin, by our plane-wave PAW DFT code. That relaxed the cell's atoms again at its volume, to 0.003 eV/Å, and found its force constants by perturbation theory, at 500 eV and Γ. They were interpolated to 4×4×4 wavevectors, with the long-ranged forces of the Born charges. A mode's diffusivity sums its couplings to the others by the heat flux, and we gave that sum's delta function a Gaussian's standard deviation of 0.99 meV, which is four spacings of the lower half of the modes. The modes have Bose–Einstein statistics, and the structure is frozen at every temperature. Anharmonicity, the long free paths of sound waves, any electrons' heat and a film's interfaces are left out.", "known_error": "It usually reads low, and it failed its check on films. For about 55 bulk oxide glasses at room temperature, it gave a median 0.8 of the measured value, and 0.65 to 1.1 for eight in ten. About a quarter of those were measured as diffusivities, which we multiplied by our own heat capacities. For 19 oxide and nitride films the median was 0.8 too, but that range was 0.5 to 1.6, and it predicted the changes between one laboratory's films no better than assuming none. In–Zn and In–Ga–Zn oxides read 0.45 to 0.75, and no oxide of Hf or Zr could be checked. Other temperatures are nearly unchecked, and the cold values can be much lower still, as Si₃N₄'s was at 100 K.", "at_300_k_w_per_m_k": 0.731, "along_x_y_and_z_at_300_k_w_per_m_k": [0.725, 0.745, 0.724], "by_temperature_w_per_m_k": {"100 K": 0.441, "150 K": 0.561, "200 K": 0.64, "250 K": 0.694, "300 K": 0.731, "400 K": 0.775, "500 K": 0.799, "600 K": 0.813}}, "dielectric_response": {"method": "Perturbation theory in r²SCAN+rVV10 by our DFT code, on a shifted 2×2×2 mesh, with the ions' part from the harmonic modes at Γ. One soft mode can dominate that part in a cell.", "known_error": "These weren't themselves checked against measurements. In 356 oxide cells both constants were a median 2% above those of a method in VASP, whose static constant erred by about 25% against measured oxides. That one was 1.6 to 1.8 times too high for five of nine films with much La or Zr, and only 0.4 to 0.6 of the four highest measured constants, those of Nb₂O₅, SrTa₂O₆, LaLuO₃ and a bismuth borate.", "electronic_dielectric_constant": 4.26, "static_dielectric_constant": 14.0, "mean_born_charges_e": {"In": 3.2, "O": -2.08, "Si": 3.26, "Sn": 3.94, "Zn": 2.14}}, "notes_on_the_results": {"remarks": ["1 of the 6 melts showed Bragg peaks at first, and ended amorphous only when cooled again, faster."]}, "run_times": ["r²SCAN+rVV10 relaxation, perturbation theory with a field and Allen–Feldman sums in our DFT code (98 atoms): 514 s on 16 vCPUs (AMD EPYC)."]}